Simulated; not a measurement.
{"step": "Rh(cyclo[C(CH2)CHCHCHCH])* → Rh* + cyclo[C(CH2)CHCHCHCH]*", "face": "Rh(211)", "about": "Part of a network of reactions for the thermal atomic layer deposition of Rh on itself. The slab was cut from the crystal at rev-vdW-DF2's lattice (a = 3.811 Å), and is 8.4 Å thick, with its lowest 50% of atoms held. It has (111) terraces three atoms wide, between (100) steps. In rev-vdW-DF2's tests of this slab with Cl, CO and an adatom, a finer k-mesh than the energies' moved an energy of adsorption by up to 0.02 eV (1.3%), a wider cell (where the site was the same) by 0.006 eV (0.4%), and more held layers by 0.03 eV (1.7%), where the percentages are of those energies' mean size. The clean slab has no moment in rev-vdW-DF2, but r²SCAN+rVV10 has a magnetic state that is 2 meV an atom lower, which isn't used.", "method": "Plane-wave PAW DFT in our DFT code. rev-vdW-DF2 made the structures and vibrations, from starts that learned potentials proposed, and r²SCAN+rVV10, optB88-vdW and RPBE are single points on those structures. optB88-vdW is close kin to rev-vdW-DF2, so their agreement shows little, and RPBE has no dispersion, so it binds large fragments too weakly. A star marks what is adsorbed. Each fragment is alone in its cell on a clean face, where a film that grows is crowded and rough. Energies are electronic, with no zero-point energy unless they say so. The slab is Rh72, with its lowest 36 atoms held, in a cell of 1.07 nm² by 25 Å, with a dipole correction. Its k-mesh is 2×2 shifted for structures and 3×3 for energies, which are extrapolated from a Gaussian smearing of 0.2 eV. Each energy had a search for lower electronic states. rev-vdW-DF2's also tested for a magnet, and the other methods have spin only where it found one. Wavenumbers are with the slab held still, so by the reduced mass the stretch of a bond to one of its atoms is too low, by up to about half where that atom is much the lighter. Reactants and products are each at their lowest found, and apart, from runs that aren't among those timed here. Atoms count as bonded within 1.22 times the sum of their covalent radii plus 0.1 Å, and hollows of different stacking aren't told apart.", "search": "The learned potential PET-MAD began 32 scans, and refined the lowest, which it also tried at 24 other places. Another learned potential climbed from 32 copies of the lowest tops. DFT tried 1 of the lowest paths, and a lower one may exist. Moves between sites and conformers are taken to be faster than the step. One calculator jumped between all these structures, which is the likely cause of any warning on its trajectory's energy.", "known_errors": ["Against 15 barriers of small molecules on Ru, Rh, Ir and NiAl, derived from measurements (three are those of functionals that match molecular beams, one of them RPBE), the mean absolute error was 0.41 eV (46% of the mean size) in rev-vdW-DF2, 0.50 (55%) in r²SCAN+rVV10, 0.35 (39%) in optB88-vdW and 0.16 (18%) in RPBE. On average rev-vdW-DF2 put the 7 from the gas 0.56 eV (77%) too low, the 5 splittings on the surface 0.29 eV (31%) too low and the 3 recombinations 0.28 eV (22%) too high. In rev-vdW-DF2, 29 differences between them of over 0.2 eV (0.87 on average) were 58% off, and 86% had the right sign. So rev-vdW-DF2 missed our pass mark (0.2 eV and 25%, with differences under 50% off and 85% right in sign). RPBE met it. Trends between faces are barely tested. No measured case had a halogen, a precursor or a large ligand, or was on Mo or a silicide.", "In all 26 whole reactions that were checked against tabulated enthalpies (of metal halides, carbonyls and RuO₄), all four methods put the way from the gaseous precursor to the film too far uphill, by a mean 1.6 to 1.9 eV a molecule (47% to 57% of the mean size). Their spread doesn't show this error, and how it's shared among the steps is unknown.", "A random 162 steps were searched again on PET-MAD alone, about three times as hard and from another seed. In rev-vdW-DF2 its top was over 0.1 eV lower (about 14% of a typical barrier) in 24, and that much higher in 11. Only 10 of the lower ones were converged saddles that lead to the products, and those were at most 0.5 eV lower.", "As a test of the program alone, VASP made r²SCAN+rVV10 single points on the same structures for 1099 steps of smaller fragments without spin. Its barriers differed from our DFT code's by a mean 0.004 eV (0.6% of their mean size), and by at most 0.03."], "outcome": "The top is a saddle that was converged on DFT's forces, with a negative curvature along its mode. DFT relaxations from its two sides gave the structures before and after it. Those could stop at 0.05 eV/Å, so either may be a shelf and no true minimum.", "top_above_the_reactants_eV": {"rev-vdW-DF2": 0.48, "r²SCAN+rVV10": 0.49, "optB88-vdW": 0.48, "RPBE": 0.51, "range": "0.03 eV, 6% of their mean size (0.01 eV without RPBE)"}, "reaction_energy_eV": {"rev-vdW-DF2": 0.16, "r²SCAN+rVV10": 0.17, "optB88-vdW": 0.12, "RPBE": 0.22, "range": "0.10 eV, 60% of their mean size (0.05 eV without RPBE)", "signs": "agree"}, "rates": {"about": "By transition-state theory, at kT/h over the highest in free energy of the top and the two sides, with no tunnelling, diffusion or count of equivalent paths. Where two fragments meet, a constant is per site, and is to be multiplied by both coverages. The adsorbate's atoms vibrate harmonically on a rigid slab, with imaginary modes and those under 50 cm⁻¹ raised to that, which understates the entropy of what is loosely bound.", "°C": [200, 300, 400], "forward": {"rev-vdW-DF2_zero_point_change_to_the_top_eV": -0.01, "rev-vdW-DF2_prefactor_over_the_top_at_300_°C_per_s": "5.9e+12", "log10_rate_constant_per_s": {"rev-vdW-DF2": [7.8, 8.7, 9.3], "r²SCAN+rVV10": [7.7, 8.6, 9.3], "optB88-vdW": [7.8, 8.7, 9.3], "RPBE": [7.4, 8.4, 9.0], "range": [0.4, 0.3, 0.3], "range_without_RPBE": [0.1, 0.1, 0.0]}}, "backward": {"rev-vdW-DF2_zero_point_change_to_the_top_eV": -0.01, "rev-vdW-DF2_prefactor_over_the_top_at_300_°C_per_s": "2.7e+12", "log10_rate_constant_per_s": {"rev-vdW-DF2": [9.2, 9.7, 10.2], "r²SCAN+rVV10": [9.2, 9.7, 10.2], "optB88-vdW": [8.7, 9.4, 9.9], "RPBE": [9.4, 9.9, 10.3], "range": [0.7, 0.5, 0.4], "range_without_RPBE": [0.5, 0.3, 0.3]}}}, "in_rev-vdW-DF2": {"apart": {"Rh(cyclo[C(CH2)CHCHCHCH])*": "Rh to 5 Rh; C to 1 Rh (×5)", "Rh*": "Rh to 5 Rh", "cyclo[C(CH2)CHCHCHCH]*": "C to 1 Rh (×5)"}, "along_the_path": {"before": {"eV_against_the_top_on_the_structures_mesh": -0.35, "parting_Rh1–C2_Å": 2.11, "bonded": "Rh to 5 Rh; C to 1 Rh (×5)"}, "top": {"eV_against_the_top_on_the_structures_mesh": 0.0, "parting_Rh1–C2_Å": 2.44, "bonded": "Rh to 5 Rh; C to 1 Rh (×6)"}, "after": {"eV_against_the_top_on_the_structures_mesh": -0.08, "parting_Rh1–C2_Å": 2.96, "bonded": "Rh to 5 Rh; C to 1 Rh (×6)"}}, "at_the_top": {"bonds_to_the_slab_Å": {"Rh1–Rh(s)": [2.54, 2.57, 2.61, 2.64, 2.65], "C2–Rh(s)": [2.27], "C5–Rh(s)": [2.11], "C6–Rh(s)": [2.18], "C8–Rh(s)": [2.2], "C10–Rh(s)": [2.19], "C12–Rh(s)": [2.42]}, "own_bonds_Å": {"Rh1–C2": 2.44, "C2–C5": 1.44, "C5–C6": 1.47, "C6–C8": 1.43, "C8–C10": 1.48, "C5–C12": 1.47, "C10–C12": 1.44}, "bader_charge_e": -0.21, "bader_charges_e": {"Rh1": 0.03, "C2": -0.15, "C5": -0.07, "C6": -0.09, "C8": -0.09, "C10": -0.08, "C12": -0.09}, "work_function_eV": {"clean": 5.15, "with_it": 4.31}, "d_band_centre_of_the_bonded_atoms_when_clean_eV": -1.75, "largest_move_of_a_slab_atom_Å": 0.18, "wavenumbers_cm-1": "74i 98 115 119 132 171 280 299 321 332 392 572 598 620 680 751 753 762 804 854 875 896 944 953 1002 1027 1202 1217 1270 1288 1354 1367 1410 2916 3052 3080 3089 3096 3101", "structure_Å": "Rh1 0.00 0.00 0.75; C2 -0.39 -1.87 2.26; H3 -1.40 -1.64 2.61; H4 0.41 -1.30 2.76; C5 -0.09 -3.27 2.04; C6 1.23 -3.91 2.14; H7 2.06 -3.45 2.66; C8 1.06 -5.31 1.89; H9 1.73 -6.09 2.24; C10 -0.37 -5.57 1.58; H11 -0.83 -6.54 1.73; C12 -1.06 -4.32 1.70; H13 -2.14 -4.22 1.85; Rh(s) 1.14 -0.84 -1.40; Rh(s) -0.99 0.89 -1.41; Rh(s) 1.46 1.70 -0.65; Rh(s) -2.41 -0.80 0.00; Rh(s) -0.26 -2.51 0.07; Rh(s) 1.82 -4.32 0.08; Rh(s) -0.65 -5.12 -0.54"}}, "doubts": ["Some of these results are doubtful; see the notes after them."], "notes_on_the_results": {"doubts": ["Rh(cyclo[C(CH2)CHCHCHCH])* has a ring that lies on the slab, and holds its Rh by only one carbon, so it's well on the way to splitting."]}, "run_times": ["a search for a fragment's poses with the learned potential PET-MAD (85 atoms): 1,188 s on 16 vCPUs (Intel Xeon).", "a search for a step's saddles with the learned potential PET-MAD (85 atoms): 911 s on 16 vCPUs (AMD EPYC).", "rev-vdW-DF2 search for a saddle and its ends in our DFT code, with the learned potential PET-MAD choosing the steps (85 atoms): 713 s on 16 vCPUs (Intel Xeon).", "rev-vdW-DF2 relaxation of a slab in our DFT code (72 atoms): 34 s on 16 vCPUs (AMD EPYC).", "rev-vdW-DF2 single point on a slab in our DFT code, with a search for lower electronic states, 3 runs (72 to 85 atoms): 25 to 402 s each on 16 vCPUs (AMD EPYC).", "r²SCAN+rVV10 single point on a slab in our DFT code, with a search for lower electronic states, 2 runs (72 to 85 atoms): 122 to 239 s each on 16 vCPUs (AMD EPYC).", "optB88-vdW single point on a slab in our DFT code, with a search for lower electronic states, 2 runs (72 to 85 atoms): 38 to 116 s each on 16 vCPUs (AMD EPYC).", "RPBE single point on a slab in our DFT code, with a search for lower electronic states, 2 runs (72 to 85 atoms): 29 to 44 s each on 16 vCPUs (AMD EPYC).", "searches for saddles and their ends with a learned potential, and not DFT (85 atoms): 30 s on one shared H100.", "rev-vdW-DF2 force constants of an adsorbate by finite differences in our DFT code, 3 runs (85 atoms): 465 to 566 s each on 16 vCPUs (AMD EPYC)."]}